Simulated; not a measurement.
{"formula": "Mg3NiRu2Sn3", "space_group": "P-62m", "property": "electric field gradients and quadrupole couplings", "method": {"name": "r²SCAN", "program": "our DFT code", "known_error": "In our tests on 74 crystals, 83 quadrupole couplings of various elements lay typically 10% from the measured ones, and within 25% four times in five, though small ones can be far off."}, "notes": ["The gradients are for atoms at rest. Vzz is the tensor's principal value of largest size. A coupling is the size of eQVzz/h, for the isotope's tabulated quadrupole moment Q (Stone, IAEA, INDC(NDS)-0833, 2021).", "Spin–orbit coupling is left out, which can move the gradients at and beside Sn. In our tests it moved some heavy elements' by next to nothing, and Bi's in Bi₂Se₃ by over half.", "The gradient at Ni is less sure than the known error says. In our repeats of gradients over 0.3 × 10²¹ V/m² that passed our other checks, our DFT code's and VASP's sizes differed by over a quarter at 17 of 48 sites of Ni and 12 of 44 of Ir, against 4% of all others."], "caution": "Some of these results are doubtful; see the notes after them.", "values": {"sites": {"Mg": {"Vzz_1e21_V_per_m2": 1.05, "asymmetry": 0.91, "Vzz_axis": "along c", "isotope": "25Mg", "quadrupole_coupling_size_MHz": 5.06, "highest_NQR_line_MHz": 1.36}, "Ni": {"Vzz_1e21_V_per_m2": 4.7, "asymmetry": 0.0, "isotope": "61Ni", "quadrupole_coupling_size_MHz": 18.4, "highest_NQR_line_MHz": 9.21}, "Ru": {"Vzz_1e21_V_per_m2": 5.77, "asymmetry": 0.0, "isotope": "101Ru", "quadrupole_coupling_size_MHz": 64.2, "highest_NQR_line_MHz": 19.3}, "Sn": {"Vzz_1e21_V_per_m2": 11.1, "asymmetry": 0.02}}}, "structure": {"cell": {"a": 7.36, "c": 3.286}, "sites": [["Mg", "3f", 0.265, 0, 0], ["Ni", "1b", 0, 0, 0.5], ["Ru", "2c", "1/3", "2/3", 0], ["Sn", "3g", 0.6225, 0, 0.5]], "relaxed_in": "r²SCAN", "starting_structure": "a calculated one from the Alexandria database"}, "ground_state": {"method": "r²SCAN", "program": "our DFT code", "energy_above_hull_meV_per_atom": 97, "magnetic_order": "none"}, "notes_on_the_results": {"notes": ["At Ni, Ru and Sn, a coarser mesh of k-points may change the gradient by up to a quarter, or by 0.04 × 10²¹ V/m² where it is small.", "Where the asymmetry is near 1, Vzz's sign and axis say little."]}, "run_times": {"this_property": ["Our DFT code, r²SCAN single point with electric field gradients (9 atoms, 3,025 k-points): 17 s on 16 vCPUs (AMD EPYC).", "Our DFT code, r²SCAN single point with electric field gradients (9 atoms, 1,539 k-points): 40 s on 4 vCPUs (AMD EPYC).", "Together these used 7.2 vCPU-minutes."]}}